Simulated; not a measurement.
{"property": "adsorption energy", "adsorbate": "MgCp2", "adsorbate_name": "bis(cyclopentadienyl)magnesium", "adsorbate_formula": "C10H10Mg", "surface": "α-cristobalite SiO₂(101) with 4.9 single silanols per nm²", "series": ["Adsorption of compounds of Mg on α-cristobalite SiO₂(101) with 4.9 single silanols per nm², changing the ligands", "Adsorption of the compounds MCp2 on α-cristobalite SiO₂(101) with 4.9 single silanols per nm², changing the central atom M", "Adsorption of MgCp2 on hydroxylated crystalline oxides, changing the oxide", "Adsorption of MgCp2 on hydroxylated SiO₂, changing its form and face", "Adsorption of MgCp2 on the metals, nitrides and oxides that meet in selective deposition, changing the surface", "Adsorption of MgCp2 on α-cristobalite SiO₂(101), changing how the surface is ended"], "definition": "The energy of the slab with one adsorbate, less those of the relaxed clean slab and the free adsorbate, so that a negative one means binding. It has no zero-point, thermal or spin–orbit term.", "method": "Plane-wave PAW DFT, with a dipole correction and Gaussian smearing of 0.01 eV, extrapolated to none. r²SCAN+rVV10 relaxed the slabs at a cutoff of 570 eV with the Γ point. rev-vdW-DF2, RPBE-D3, HSE06-D3 and ωB97M-V are self-consistent single points on those structures, at 510 eV (570 for ωB97M-V). D3 is the dftd3 library's, with zero damping for RPBE and Becke–Johnson damping for HSE06. The free adsorbate is in a box, at Γ, relaxed from a conformer that the learned potential OrbMol chose. The DFT code's cutoffs are the middle of a smooth edge, and its single points have its search for lower electronic states. The slab's runs have no spin, and that with the adsorbate was tested for a magnetic state.", "slab": "The slab was cut from the bulk crystal, with two sheets of tetrahedra. Its lowest layers are held at the bulk's places, and their cut bonds are capped with H. Its top was annealed with the learned potential PET-MAD-S 1.6, and r²SCAN+rVV10 then chose among several forms. Its cell has 64 O, 32 Si and 16 H, and one adsorbate on one side, which is 0.61 per nm².", "search": "The learned potential PET-MAD with D3 and another learned potential proposed poses from 240 starts and 48 further moves. DFT took a few steps in 14 trials, and went on to relax 4. The search was for the whole molecule, and didn't look for its reactions, whose products may lie much lower. A further search with PET-MAD, from 80 more starts, let the molecule's ligands slip on its metal, and DFT's trials include its best whole poses. Starts were put in contact, so a barrier may lie between the gas and a structure here.", "known_errors": "Against 14 measured energies of small molecules on hydroxylated silica, r²SCAN+rVV10 failed our check. It missed them by 0.51 eV on average (95% of their mean), mostly binding too strongly, and changes between like cases by 0.30 eV (326%). The other methods' errors in the energies were 83% in rev-vdW-DF2, 78% in RPBE-D3, 101% in HSE06-D3 and 93% in ωB97M-V. All but one of those cases set a powder against the best site of a small patch of glass, which has deep hollows and strained Si. They leave out additions across a Si–O bond, by a rule made after the first results. On quartz, the one crystal, r²SCAN+rVV10's error was 5%. None of those adsorbates had Mg. In 76 adsorptions of molecules on silicon and, less often, its oxide and nitride, mostly weak ones, the mean differences from our values corrected to CCSD(T) were 8% (0.05 eV) for r²SCAN+rVV10, 10% for rev-vdW-DF2, 12% for ωB97M-V, 15% for RPBE-D3 and 17% for HSE06-D3. In 70 random cases, two searches that were at least as thorough as this one differed by over 0.05 eV in five (by up to 1.2 eV, or about 50%), and in a sixth only one of them found a minimum with the molecule whole. So a lower structure is missed in a few per cent or more. In 25 cases, 1.3 to 2 times the area moved the energy by 0.02 eV on average (1%), and 0.19 at most. In 27 cases on nine crystalline faces, a slab half as thick again moved it by 0.01 eV on average (1%) and 0.08 at most, but on rutile TiO₂(110) the thickness moved it by up to 0.3 eV (12%).", "notes": ["A ligand has slipped or loosened, so that 7 of the molecule's 10 Mg–C bonds are still near a normal length."], "doubts": ["Some of these results are doubtful; see the notes after them."], "adsorption_energy_eV": {"r²SCAN+rVV10": -0.84, "rev-vdW-DF2": -0.74, "RPBE-D3": -0.77, "HSE06-D3": -0.92, "ωB97M-V": -0.83}, "agreement": "The 5 functionals agree on the sign. They span 0.18 eV, or 21% of r²SCAN+rVV10's value.", "in_r²SCAN+rVV10": {"geometry": {"about": "A bond here is a distance within 0.4 Å of the sum of two covalent radii, or 0.3 Å with H.", "binding": "Its Mg is bonded to 1 O of the surface. Within the adsorbate 3 Mg–C bonds opened.", "bonds_to_the_surface": {"adsorbate Mg (which had bonds to 10 C) to surface O (which had bonds to 1 H and 1 Si)": {"ang": [2.04], "bond_index_ICOBI": [0.14]}}, "height_of_its_lowest_C_over_the_outermost_O_ang": 0.81, "its_most_changed_bonds_free_and_adsorbed_ang": {"Mg–C": [[2.322, 3.329], [2.322, 2.982], [2.322, 2.98], [2.322, 2.383]], "C–C": [[1.418, 1.432], [1.418, 1.408], [1.418, 1.411], [1.418, 1.423]]}, "largest_move_in_the_slab_but_for_H_ang": {"O": 0.41}, "shortest_distance_to_its_periodic_images_ang": 6.55}, "parts_of_the_energy_eV": {"straining_the_slab": 0.31, "straining_the_adsorbate": 0.97, "joining_the_two_in_those_shapes": -2.12}, "rVV10's_term_within_the_whole_eV": -0.4, "bader_charges_e": {"net_on_the_adsorbate's_atoms": 0.11, "at_its_closest_bonds_before_and_after": {"adsorbate Mg (which had bonds to 10 C)": [1.71, 1.72], "surface O (which had bonds to 1 H and 1 Si)": [-1.45, -1.54]}}, "dipole_of_the_free_adsorbate_debye": 0.0, "shift_of_the_vacuum_level_on_adsorption_eV": 0.0, "other_relaxed_structures": [{"binding": "Its Mg is bonded to 1 O of the surface.", "closest_bonds": ["adsorbate Mg (which had bonds to 10 C) to surface O (which had bonds to 1 H and 1 Si), 2.24 Å"], "energy_from_the_same_zero_eV": -0.8}, {"binding": "No atom of it is within bonding distance of the surface, and it has no ordinary hydrogen bond.", "energy_from_the_same_zero_eV": -0.7}], "structure": {"about": "In Å, from the slab's nearest atom, with z along the outward normal.", "cell_ang": [[12.857, 0.0, 0.0], [-2.052, 12.692, 0.0], [0.0, 0.0, 29.0]], "adsorbate": ["Mg 2.87 1.77 1.60", "C 1.50 0.52 2.99", "C 2.80 -0.08 2.99", "C 2.77 -1.17 2.10", "C 1.48 -1.26 1.54", "C 0.70 -0.21 2.09", "H 1.15 1.29 3.67", "H 3.60 0.16 3.68", "H 3.60 -1.84 1.89", "H 1.15 -2.02 0.85", "H -0.36 -0.05 1.95", "C 4.24 3.45 2.56", "C 4.39 3.51 1.15", "C 3.13 3.87 0.60", "C 2.21 4.04 1.67", "C 2.90 3.78 2.88", "H 5.03 3.22 3.27", "H 5.29 3.29 0.60", "H 2.89 3.98 -0.45", "H 1.17 4.32 1.57", "H 2.48 3.83 3.87"], "nearest_atoms_of_the_slab": ["H 0.00 0.00 0.00", "O 3.01 0.70 -0.14", "H 2.73 -0.20 0.13", "H 4.50 5.91 0.10", "H 4.22 -2.97 -0.28", "O 3.23 5.41 -2.54", "O 4.49 2.11 -1.70", "O -0.51 0.37 -0.74", "O 0.76 5.24 -1.64", "O 1.88 1.99 -2.11", "O 3.32 -3.02 -0.63", "O -0.85 3.56 -0.29", "O 5.61 4.48 -2.19", "Si 3.20 1.17 -1.71", "Si 4.73 5.84 -2.11", "H -0.67 2.61 -0.26", "O 0.23 -1.81 -2.14", "O 4.82 6.48 -0.62", "Si 1.75 6.06 -2.63", "Si 5.51 2.93 -2.64", "O 8.57 3.33 -0.62", "O 6.99 2.31 -2.47", "Si -0.54 4.29 -1.71", "O 6.56 -2.65 -0.26", "Si -0.63 -0.45 -2.15", "Si 0.12 -3.37 -2.59", "O 1.60 -3.99 -2.41", "O -0.90 -4.16 -1.63"]}}, "orbital_levels_from_the_vacuum_eV": {"about": "A thin slab's edges differ from a thick crystal's, and may be those of either face. An empty level within 1.2 eV of the vacuum is left out.", "r²SCAN+rVV10": {"clean_slab_over_the_whole_zone": {"highest_filled": -8.31, "lowest_empty": -1.59}, "free_adsorbate": {"highest_filled": -5.53}, "with_the_adsorbate_on_the_mesh": {"highest_filled": -5.55, "lowest_empty": -1.54, "shares_of_those_on_the_adsorbate": [0.95, 0.1]}}, "HSE06": {"clean_slab_over_the_whole_zone": {"highest_filled": -9.17, "lowest_empty": -1.4}, "free_adsorbate": {"highest_filled": -5.96}, "with_the_adsorbate_on_the_mesh": {"highest_filled": -5.96, "lowest_empty": -1.34, "shares_of_those_on_the_adsorbate": [0.95, 0.16]}}}, "notes_on_the_results": {"doubts": ["It counts as whole, but has 3 Mg–C bonds stretched by over 18%, and so has gone part of the way to a reaction."]}, "runs_below": "They are those on the slab with its adsorbate, and any that ran out of memory. The references' had like inputs, and are left out with their warnings. The first steps were stopped after six on purpose, which the DFT code can call a failure.", "run_times": ["relaxations with a learned potential, and not DFT (133 atoms): 21 s on one shared H100.", "search for poses with the learned potential PET-MAD-S 1.6.0 and D3, 2 runs (133 atoms): 1,419 to 1,938 s each on 16 vCPUs (AMD EPYC, Intel Xeon).", "r²SCAN+rVV10 first steps from several poses in the DFT code, 4 runs (133 atoms): 231 to 439 s each on 8 vCPUs (AMD EPYC).", "r²SCAN+rVV10 relaxation, 4 runs (133 atoms): 251 to 309 s each on 8 vCPUs (AMD EPYC).", "run in the DFT code that needed more memory: 102 s on 8 vCPUs (AMD EPYC).", "r²SCAN+rVV10 single point (133 atoms): 111 s on 16 vCPUs (AMD EPYC).", "r²SCAN+rVV10 single point, 2 runs (133 atoms): 148 to 169 s each on 8 vCPUs (AMD EPYC).", "rev-vdW-DF2 and RPBE single points (133 atoms): 61 s on 8 vCPUs (AMD EPYC).", "HSE06 single point (133 atoms): 21 s on one H200.", "ωB97M-V single point (133 atoms): 25 s on one H200."]}